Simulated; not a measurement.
{"formula": "Y2Zn16Al", "space_group": "R3m", "property": "optical response and colour of a metal", "method": {"name": "r²SCAN", "program": "dft", "known_error": "In our tests on 21 metals, its reflectance near 633 nm missed the measured one by 4 percentage points in the median, but by 19 to 28 in copper, TiN and AuAl₂, and in an earlier test by 38 in VN."}, "notes": ["The spectrum is that of independent particles, without local fields or spin–orbit coupling. The free electrons' damping isn't calculated, but taken as 0.1 eV. The transitions between bands are smeared by 0.1 eV, and their lifetimes, which would smooth peaks and dips, are left out.", "A reflectance is a flat surface's at normal incidence, and the colour is that of its mirror reflection in daylight. They and ε are means over polarisations. The film is free-standing and has that mean ε, and the sunlight is AM1.5G. The sphere is far smaller than the wavelength, and a value for a range is a mean over photon energy.", "The lowest plasmon is taken as the first energy at which ε₁ rises through zero with an ε₂ under 2, or under 5 if that zero is sharp. The strongest peak of energy loss can lie far higher. Over 8 eV ε₁ often grazes zero, so the plasmon can be many eV wide, and another zero could have counted. Its energy hasn't been tested against measurement."], "structure": {"cell": {"a": 8.877, "c": 12.961}, "sites": [["Y", "3a", 0, 0, 0], ["Y", "3a", 0, 0, 0.329], ["Zn", "3a", 0, 0, 0.5631], ["Zn", "9b", 0.1621, 0.8379, 0.1515], ["Zn", "9b", 0.1654, 0.8346, 0.4978], ["Zn", "9b", 0.1711, 0.8289, 0.8446], ["Zn", "18c", 0.0362, 0.3695, 0.331], ["Al", "3a", 0, 0, 0.7613]], "relaxed_in": "r²SCAN", "starting_structure": "a calculated one from the Alexandria database"}, "values": {"unscreened_plasma_energy_of_free_electrons_eV": 4.35, "least_unscreened_plasma_energy_over_polarisations_eV": 4.14, "polarisation_of_plasmon_and_onset": "along c", "lowest_plasmon_eV": 12.76, "interband_onset_eV": null, "reflectance_percent": {"450 nm": 68, "550 nm": 62, "633 nm": 61, "650 nm": 61}, "permittivity_at_633_nm": {"ε1": 3.0, "ε2": 35}, "interband_ε2": {"0.5 eV": 60, "0.75 eV": 56, "1 eV": 47, "1.25 eV": 33, "1.5 eV": 34, "2 eV": 34, "3 eV": 22, "5 eV": 5.1}, "colour_CIELAB": {"L*": 83, "a*": 0, "b*": -5, "C*": 5}, "sunlight_absorbed_by_an_opaque_piece_percent": 35, "daylight_through_a_10_nm_film_percent": 11, "width_of_hyperbolic_range_eV": 0.0, "absorption_of_a_small_sphere_in_water_um2_per_um3": {"400 to 700 nm": 7.9, "700 to 1350 nm": 3.8}, "mean_interband_ε2_from_800_to_2500_nm": 45}, "ground_state": {"method": "r²SCAN", "program": "dft", "energy_above_hull_meV_per_atom": 0, "magnetic_order": "none"}, "notes_on_the_results": {"notes": ["The free electrons' plasma energy is 4.35 eV (4.1 across c and 4.7 along c). The plasmon is given for light polarised along c, where the crystal conducts best. That polarisation's ε₁ first rises through zero at 1.32 eV, but with an ε₂ of 27 that is too damped to count as a plasmon. The lowest zero that is sharp, or has little loss, is the plasmon at 12.76 eV.", "For light polarised along c, the ε₂ of the transitions between bands is already over 1 at 0.3 eV, the lowest energy that is looked at, so no onset is given. A clear window, in which it stays under 1 just above the plasmon, is looked for only where the plasmon lies under 5 eV.", "At 633 nm, depending on the polarisation, it reflects 62% across c and 59% along c, a contrast of 3 points.", "The absorption of a small sphere of it in water has no strong, clear peak between 0.5 and 5 eV, but rises to 62 μm² per μm³ by 5 eV. The sphere's plasmon needs ε₁ near −3.5 and a small ε₂.", "From 2.06 eV to 2.27 eV, ε₁ is negative for one polarisation and positive for another, and that is the widest of several such stretches. But to count as hyperbolic it has to be larger in size than ε₂ in both, and no such range is 0.05 eV wide. Within that stretch it comes nearest at 2.16 eV, where ε is −0.21 + 34i across c and 2.8 + 37i along c."]}, "run_times": {"this_property": ["r²SCAN single point with independent-particle optics (19 atoms, 200 k-points, 209 bands, k·p interpolation between the k-points): 4.4 min on 4 vCPUs (AMD EPYC)."]}}